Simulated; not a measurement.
{"material": "amorphous Tb₂O₃ on monolayer WSe₂", "family": "amorphous insulators on monolayer channels", "design": {"channel": "WSe2", "host": "Tb", "guest": null, "share": 0.1, "nitrogen": 0}, "what": "band alignment of amorphous Tb₂O₃ and monolayer WSe₂, as the mean of 16 stacks", "method": "A stack is periodic, with one perfect trigonal prismatic sheet of 12 formula units between the two faces of a film of the insulator. The film was melted and quenched alone by the learned potential PET-MAD, with every mass set to 25 u, and four hydrogens on each face, which extra anions balance (two H₂O in an oxide). Restraints kept it within 21 Å, the anions apart, and each hydrogen on an anion near its face. That potential, with D3's dispersion, laid the sheet on the film and set the stack's height. Then r²SCAN+rVV10 relaxed its atoms for up to about eight steps at Γ, and r²SCAN at one other k-point lined up the sheet and the film's middle by the potentials at their atoms. The insulator's edges are medians over 6 cells of the glass alone, which PET-MAD quenched and r²SCAN relaxed. They are from PBE0 with 1/ε∞ of exact exchange, in one snapshot of PET-MAD's zero-point and 300 K vibrations. The sheet is cut from the 2H crystal, as r²SCAN+rVV10 relaxes that. Its edges are the free sheet's in HSE06, each moved as spin–orbit coupling moves r²SCAN's. The code is our DFT code, but for the crystal, the spin–orbit shifts and the glass's ε∞, which are VASP's. The optical permittivity is from r²SCAN in VASP.", "check_against_measurements": {"summary": "This method failed its check, against 20 barriers for holes by photoemission on MoS₂ and WS₂ of one or more layers. A change of insulator was 1.31 eV off (root mean square), where 0.5 was allowed and predicting no change gives 1.28. The values were 1.0 eV off, and the worst, one each of TiO₂ and ZnO, 2.5 eV. Three changes of channel on silica were 0.95 eV off, against 0.57. Six conduction edges by internal photoemission were from 0.4 eV too low to 1.4 eV too high. These figures are from before hydrogen was tethered to the anions in the melt. The channel's gap, which the barrier for electrons subtracts, is unchecked, as are the density, the permittivity and the bonds.", "properties": {}}, "known_limit": "Where our DFT code holds a lanthanide's 4f shell in the core, it uses pslibrary's PAW files with an added f projector. That projector was set by agreement with VASP, so a repeat in VASP isn't wholly independent.", "caveats": ["The barriers rest on the dipoles of the film's faces, which the potential and the assumed amount of hydrogen set, and the standard errors leave that out. The potential feels no long-range field, and nothing keeps a film unpolarised. So a stack's barriers are for the film's middle, between faces whose own can differ by 2 eV. An insulator that is grown on a sheet may meet it quite differently, and its screening of the sheet's gap isn't included.", "A stack has a gap if r²SCAN gives it over 0.3 eV at its one k-point. The others are averaged in, and the mean is unsound if they are the majority.", "The learned potential treated Tb as Y. DFT has Tb with its 4f shell in the core, so the edges leave out any 4f levels.", "By our own rule, a cell is partly crystallised if its cations' strongest Bragg peak is over half a perfect crystal's. Glassy ones have 0.15 to 0.4 of it, and some lie between.", "The hybrid's gaps of these glasses can miss those of real films by about 2 eV either way. Silica's is 9.9 eV against a measured 8.9 (Afanas'ev and Stesmans, 2000).", "The quick quench leaves defects in some films, such as molecules of water, or silicon with under four anions."], "percent_of_stacks_with_a_gap": 100.0, "channel_gap_ev": 1.763, "values": {"electron_barrier_ev": 2.622, "hole_barrier_ev": 0.774, "insulator_gap_ev": 5.158, "density_g_cm3": 7.695, "optical_permittivity": 3.812}, "standard_errors_of_sampling": {"electron_barrier_ev": 0.126, "hole_barrier_ev": 0.098, "insulator_gap_ev": 0.106, "density_g_cm3": 0.06, "optical_permittivity": 0.028}, "standard_deviation_between_stacks_ev": 0.369, "with_the_glass_edges_from": {"r2scan": {"electron_barrier_ev": 2.008, "hole_barrier_ev": -0.115}, "hse06": {"electron_barrier_ev": 2.343, "hole_barrier_ev": 0.522}, "dielectric_dependent_pbe0_at_rest": {"electron_barrier_ev": 2.721, "hole_barrier_ev": 0.962}}, "partly_crystallised_but_counted_with_the_rest": {"stacks": "5 of 16", "cells_of_the_glass": "3 of 6"}, "estimate_for_four_sheets": {"how": "No such stack was calculated. Four free sheets' edges are placed by the potentials at their outermost sheet's atoms, in the monolayer's line-up. They are from a 6×6 k-mesh, which can widen the gap by about 0.1 eV.", "electron_barrier_ev": 2.738, "hole_barrier_ev": 0.831, "channel_gap_ev": 1.59}, "definitions": "The barrier for holes is the channel's valence edge less the insulator's, and that for electrons is the insulator's conduction edge less the channel's. By our own rule, the glass's valence edge passes over one filled level for every 20 anions, which in oxides usually puts it 0.2 to 0.7 eV under the highest, and with nitrogen can put it further. Its conduction edge passes over up to as many empty levels that are spread over fewer than ten atoms.", "run_times": ["r²SCAN and HSE06 on the channel in our DFT code, 2 runs (3 to 12 atoms): 24 to 45 s each on 16 vCPUs (AMD EPYC, Intel Xeon).", "melt, quench and vibrations of the glass with PET-MAD, 6 runs (95 atoms): 2,027 to 2,539 s each on 4 vCPUs (AMD EPYC).", "r²SCAN relaxation of the glass in our DFT code, 6 runs (95 atoms): 109 to 561 s each on 16 vCPUs (AMD EPYC, Intel Xeon).", "levels of the glass in our DFT code, once with HSE06 and twice with dielectric-dependent PBE0, 6 runs (95 atoms): 208 to 405 s each on 16 vCPUs (AMD EPYC).", "melt and quench of the film with PET-MAD, 16 runs (127 atoms): 1,798 to 2,448 s each on 4 vCPUs (AMD EPYC).", "relaxation of the sheet on the film with PET-MAD and D3, 16 runs (163 atoms): 345 to 627 s each on 4 vCPUs (AMD EPYC).", "r²SCAN+rVV10 relaxation of the stack in our DFT code, 16 runs (163 atoms): 105 to 261 s each on 16 vCPUs (AMD EPYC, Intel Xeon)."]}